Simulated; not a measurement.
{"formula": "Ca(OH)2", "space_group": "P-3m1", "property": "large polarons", "method": {"name": "r²SCAN+rVV10, by Fröhlich's model and Feynman's solution of it, from the band masses, the Born charges and the vibrations at Γ, with the response to a field in r²SCAN", "program": "dft", "known_error": "In our tests on six simple semiconductors and halides, the electrons' coupling lay within 20% of the value that follows from measurements in five (listed by Devreese, arXiv:cond-mat/0004497) and was half of it in CuCl (whose measured phonon we took from memory), and holes, edges of d or f bands and compounds of Pb, Bi or Po weren't tested."}, "notes": ["Masses are in electron masses, at the polar phonons' energy from each band edge, and α is the Fröhlich coupling. The model leaves out short-range forces, which can trap a carrier whatever its α.", "The remaining notes are on the crystal's structure and ground state.", "The gap in r²SCAN+rVV10 is typically 20 to 30% too narrow, by our tests."], "caution": "Some of these results are doubtful; see the notes after them.", "structure": {"cell": {"a": 3.568, "c": 4.761}, "sites": [["Ca", "1a", 0, 0, 0], ["O", "2d", "1/3", "2/3", 0.2403], ["H", "2d", "1/3", "2/3", 0.4426]], "relaxed_in": "r²SCAN+rVV10", "starting_structure": "a measured one from the Crystallography Open Database"}, "values": {"electron_frohlich_coupling": 2.66, "electron_polaron_binding_meV": 190, "electron_polaron_mass_m_e": 0.85, "hole_frohlich_coupling": 5.46, "hole_polaron_binding_meV": 406, "hole_polaron_mass_m_e": null, "mean_longitudinal_polar_phonon_meV": 69}, "ground_state": {"method": "r²SCAN+rVV10", "program": "dft", "energy_above_hull_meV_per_atom": 0, "magnetic_order": "none"}, "notes_on_the_results": {"notes": ["ε∞ is 2.59 and ε₀ is 9.19, and 1/ε∞ − 1/ε₀, as a mean over directions, is 0.269. The longitudinal polar modes that screen most lie between 61 and 74 meV.", "Electrons, at Γ: the conductivity mass is 0.49, and α uses ⟨√m⟩² = 0.50. Summed over the polar modes, α is 2.66, and with a mean phonon of 69 meV the length √(ħ/2mω) is 10.6 Å. The polaron is bound by 190 meV, and its mass is 0.85.", "Holes, at Γ: the conductivity mass is 2.0, and α uses ⟨√m⟩² = 2.1, over 2 bands. Summed over the polar modes, α is 5.46, and with a mean phonon of 68 meV the length √(ħ/2mω) is 5.1 Å. The polaron is bound by 406 meV, and its mass is 13. With the band's anisotropy, the coupling is taken to add to the polaron's mass as α = 5.93 would in a round band. The bands' mixing, which is left out, would make the polaron heavier. By direction and band, the masses run from about 0.60 to 6.3 or more, so one mass stands for them only roughly. The polaron's mass counts as no value, since at so strong a coupling it rises steeply with any error in α, and the carrier may trap itself."]}, "run_times": {"this_property": ["r²SCAN+rVV10 finite-difference Γ-point phonons with their ground state (5 atoms, 240 k-points): 31 s on 4 vCPUs (Intel Xeon Platinum 8175M).", "r²SCAN DFPT permittivity and Born charges with their ground state (5 atoms, 240 k-points, further k-points of its own for the field's response): 6 s on 4 vCPUs (AMD EPYC).", "r²SCAN+rVV10 single point with band energies, 2 runs (5 atoms, 240 k-points): 4 s (bands at 56 k-points) and 4 s (bands at 3 k-points) on 4 vCPUs.", "Together these used 3.0 vCPU-minutes."]}}